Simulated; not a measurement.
{"formula": "MoCu5", "space_group": "P4/mmm", "property": "orbital make-up of the electronic states", "method": {"name": "r²SCAN, with Löwdin's projections of the states", "program": "our DFT code", "known_error": "In our tests on 61 crystals, our DFT code and VASP agreed within 0.05 eV on a centre and 1 point on a share nine times in ten, but another choice of orbitals often changes a share by 10 to 60% of itself, and typically moves a centre by 0.1 eV, or by 0.3 for an early metal's d and 0.7 for a metal's p."}, "notes": ["Our DFT code projects the states on free atoms' orbitals, made orthogonal by Löwdin's method, and our own script averages over energy, so counts and shares are approximate.", "A shell's centre is the mean energy of the middle 80% of its filled states, over all its element's atoms, and its marks are the means around their 10% and 90% points. Its count includes its share of the bonds, so a formally empty shell has one too.", "Energies are from the Fermi level, and states are counted down to −12 eV, or −17 for Mo 4d. A shell may have gaps between its marks, so its centre is a mean and needn't be a level. Weight in a distant band can pull a mark far out, and the centre too.", "Densities of states are of both spins, and are converged to about 5%, except beside narrow peaks and in dips. Those at the Fermi level are averaged over about 0.1 eV, so beside a steep edge they take in its tail.", "The rest of the states lies in shells that aren't named, such as most elements' outer s, or in no orbital, as between the atoms. Most metals' empty p shells aren't projected on, so their neighbours' counts and shares take in part of that weight."], "structure": {"cell": {"a": 2.553, "c": 11.2}, "sites": [["Mo", "1a", 0, 0, 0], ["Cu", "1d", 0.5, 0.5, 0.5], ["Cu", "2g", 0, 0, 0.3425], ["Cu", "2h", 0.5, 0.5, 0.1832]], "relaxed_in": "r²SCAN", "starting_structure": "a calculated one from the Alexandria database"}, "values": {"filled_shells": {"Mo 4d": {"electrons_per_atom": 5.4, "centre_eV": -2.72, "lower_mark_eV": -5.2, "upper_mark_eV": -0.5}, "Cu 3d": {"electrons_per_atom": 9.8, "centre_eV": -3.05, "lower_mark_eV": -4.6, "upper_mark_eV": -1.7}}, "states_at_the_fermi_level_per_eV_per_atom": 0.43, "mean_states_per_eV_per_atom_in_ranges_from_the_fermi_level": {"−1.5 to 0 eV": 0.53, "−0.3 to 0 eV": 0.5, "0 to 0.3 eV": 0.35, "0 to 1.5 eV": 0.35}, "shares_at_the_fermi_level_percent": {"Mo 4d": 40, "Cu 3d": 25, "the rest": 35}, "states_at_the_fermi_level_per_eV_per_atom_of_its_element": {"Mo 4d": 1.04, "Cu 3d": 0.13}}, "ground_state": {"method": "r²SCAN", "program": "our DFT code", "energy_above_hull_meV_per_atom": 92, "magnetic_order": "none"}, "notes_on_the_results": {"notes": ["Within 1.5 eV of the Fermi level the density of states, per eV and atom and averaged over about 0.1 eV, is highest (0.94) at the lower end of that range. Within 1.5 eV of the Fermi level it is lowest (0.30) at +1.00 eV."]}, "run_times": {"this_property": ["Our DFT code, r²SCAN single point with density of states (6 atoms, 784 k-points, 4,056-point k-mesh for the density of states): 75 s on 4 vCPUs (Intel Xeon)."]}}